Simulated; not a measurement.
{"formula": "HfFeSi", "space_group": "Pnma", "property": "plasma frequency and Fermi velocity", "method": {"name": "r²SCAN", "program": "The DFT code and BoltzTraP2 26.3.1", "known_error": "In our tests on 28 metals, its plasma frequencies missed the measured ones by 13% in the median and were mostly too high, most of all in the magnets Fe and FeSn, at 1.7 and 2.6 times the measured."}, "notes": ["BoltzTraP2 interpolated the bands from 1274 irreducible k-points. The sums over the Fermi surface are at 300 K, without spin–orbit coupling. The plasma frequency is Drude's, unscreened. All electrons are taken to have one mean free path λ, which isn't calculated. Correlations that make electrons heavier are left out.", "These are the figures of the magnetic order that is given, and can change much with that order.", "The remaining notes are on the crystal's structure and ground state.", "r²SCAN can give a metal moments that are too large, or that the real one lacks, and can choose the wrong order."], "caution": "Some of these results are doubtful; see the notes after them.", "values": {"plasma_frequency_eV": 1.43, "rms_fermi_velocity_1e5_m_per_s": 2.46, "resistivity_times_mean_free_path_1e-16_ohm_m2": 64.3, "lowest_plasma_frequency_eV": 1.33, "highest_plasma_frequency_eV": 1.59, "resistivity_times_mean_free_path_along_best_axis_1e-16_ohm_m2": 53.7, "resistivity_times_mean_free_path_along_worst_axis_1e-16_ohm_m2": 71.6, "spin_polarisation_of_current_percent": -62}, "structure": {"cell": {"a": 6.523, "b": 3.618, "c": 7.575}, "sites": [["Hf", "4c", -0.0339, 0.25, 0.1757], ["Fe", "4c", 0.3687, 0.25, 0.9398], ["Si", "4c", 0.236, 0.25, 0.6265]], "relaxed_in": "r²SCAN", "starting_structure": "a calculated one from the Materials Project"}, "ground_state": {"method": "r²SCAN", "program": "dft", "energy_above_hull_meV_per_atom": 0, "magnetic_order": "ferromagnetic"}, "notes_on_the_results": {"notes": ["The plasma frequency is 1.59 eV along c, 1.36 along a and 1.33 along b, with a root mean square of 1.43.", "The resistivity times λ is 53.7 × 10⁻¹⁶ Ω m² along c, 71.2 along a and 71.6 along b, with a harmonic mean of 64.3.", "The mean plasma frequency is 0.62 eV for the majority spin and 1.29 eV for the minority spin, which add in squares. In these sums the two spins have 0.03 and 0.17 states per eV and atom, with root-mean-square velocities of 2.92 and 2.38 × 10⁵ m/s. With one relaxation time, the current's spin polarisation is 62%, in favour of the minority spin.", "In this method it has few carriers, whose number rests on a slight overlap of the bands, so these figures are only rough."]}, "run_times": {"this_property": ["r²SCAN single point with band energies, 9 runs (12 atoms, 500 k-points, spin-polarised): from 27 s (bands at 84 k-points) to 80 s (bands at 425 k-points) on 16 vCPUs, summing to 6.7 min.", "BoltzTraP2, band interpolation and Boltzmann transport, 4 runs (12 atoms): from 4 s (14 bands, 84 irreducible k-points) to 13 s (14 bands, 1,274 irreducible k-points) on 4 vCPUs (AMD EPYC), summing to 26 s.", "Together these used 1.8 vCPU-hours."]}}